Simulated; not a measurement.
{"formula": "La8As3Se4S", "space_group": "R-3m", "property": "plasma frequency and Fermi velocity", "method": {"name": "r²SCAN+rVV10", "program": "The DFT code and BoltzTraP2 26.3.1", "known_error": "In our tests on 28 metals, its plasma frequencies missed the measured ones by 13% in the median and were mostly too high, most of all in the magnets Fe and FeSn, at 1.7 and 2.6 times the measured."}, "notes": ["BoltzTraP2 interpolated the bands from 15457 irreducible k-points. The sums over the Fermi surface are at 300 K, without spin–orbit coupling. The plasma frequency is Drude's, unscreened. All electrons are taken to have one mean free path λ, which isn't calculated. Correlations that make electrons heavier are left out."], "values": {"plasma_frequency_eV": 3.85, "rms_fermi_velocity_1e5_m_per_s": 6.13, "resistivity_times_mean_free_path_1e-16_ohm_m2": 21.2, "lowest_plasma_frequency_eV": 3.6, "highest_plasma_frequency_eV": 3.97, "resistivity_times_mean_free_path_along_best_axis_1e-16_ohm_m2": 20.2, "resistivity_times_mean_free_path_along_worst_axis_1e-16_ohm_m2": 23.6}, "structure": {"cell": {"a": 8.599, "c": 21.188}, "sites": [["La", "6c", 0, 0, 0.2473], ["La", "18h", 0.1658, 0.8342, 0.5799], ["As", "9d", 0.5, 0, 0.5], ["Se", "3a", 0, 0, 0], ["Se", "9e", 0.5, 0, 0], ["S", "3b", 0, 0, 0.5]], "relaxed_in": "r²SCAN+rVV10", "starting_structure": "a calculated one from the Alexandria database"}, "ground_state": {"method": "r²SCAN+rVV10", "program": "dft", "energy_above_hull_meV_per_atom": 3, "magnetic_order": "none"}, "notes_on_the_results": {"notes": ["The plasma frequency is 3.97 eV in the ab plane and 3.60 along c, with a root mean square of 3.85. On their own k-mesh, these sums have 0.43 states per eV and atom at the Fermi level.", "The resistivity times λ is 20.2 × 10⁻¹⁶ Ω m² in the ab plane and 23.6 along c, with a harmonic mean of 21.2."]}, "run_times": {"this_property": ["r²SCAN+rVV10 single point with band energies, 32 runs (16 atoms, 5×5×5 k-mesh): from 19 s (bands at 32 k-points) to 3.1 min (bands at 1,288 k-points) on 16 vCPUs (AMD EPYC), summing to 59 min.", "BoltzTraP2, band interpolation and Boltzmann transport, 6 runs (16 atoms, 6 bands): from 3 s (65 irreducible k-points) to 40 s (2,496 irreducible k-points) on 4 vCPUs (AMD EPYC), summing to 61 s.", "BoltzTraP2, band interpolation and Boltzmann transport, 2 runs (16 atoms, 6 bands): 3.6 min (7,106 irreducible k-points) and 18 min (15,457 irreducible k-points) on 32 vCPUs.", "Together these used 28 vCPU-hours."]}}